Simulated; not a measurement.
{"formula": "Hg3Te2Se", "space_group": "Imm2", "property": "plasma frequency and Fermi velocity", "method": {"name": "r²SCAN+rVV10", "program": "The DFT code and BoltzTraP2 26.3.1", "known_error": "In our tests on 28 metals, its plasma frequencies missed the measured ones by 13% in the median and were mostly too high, most of all in the magnets Fe and FeSn, at 1.7 and 2.6 times the measured."}, "caution": "Some of these results are doubtful; see the notes after them.", "structure": {"cell": {"a": 4.53, "b": 13.592, "c": 6.381}, "sites": [["Hg", "2a", 0, 0, 0], ["Hg", "4d", 0, 0.3414, 0.0251], ["Te", "4d", 0, 0.166, 0.2644], ["Se", "2b", 0, 0.5, 0.2698]], "relaxed_in": "r²SCAN+rVV10", "starting_structure": "a calculated one from the Alexandria database"}, "values": {"plasma_frequency_eV": null, "rms_fermi_velocity_1e5_m_per_s": null, "resistivity_times_mean_free_path_1e-16_ohm_m2": null}, "ground_state": {"method": "r²SCAN+rVV10", "program": "dft", "energy_above_hull_meV_per_atom": 14, "magnetic_order": "none"}, "notes_on_the_results": {"notes": ["BoltzTraP2 interpolated the bands from 9786 irreducible k-points. The sums over the Fermi surface are at 300 K, without spin–orbit coupling. The plasma frequency is Drude's, unscreened. All electrons are taken to have one mean free path λ, which isn't calculated. Correlations that make electrons heavier are left out. The figures below failed a check, so they are only a guide, and aren't given as values.", "The plasma frequency is 0.25 eV along a, 0.20 along c and 0.19 along b, with a root mean square of 0.22. The root-mean-square velocity is 3.59 × 10⁵ m/s. On their own k-mesh, these sums have 0.005 states per eV and atom at the Fermi level.", "The resistivity times λ is 3000 × 10⁻¹⁶ Ω m² along a, 5300 along c and 7000 along b, with a harmonic mean of 4500. A product of over 999 isn't given as a value, since it is only rough, and the k-mesh's noise can make it far too low.", "With under 0.02 states per eV and atom at the Fermi level the sums are unsure, since the k-meshes may miss or misjudge such small pockets of carriers. The valence and conduction bands overlap by next to nothing, if at all, so the number of carriers depends strongly on the temperature.", "These figures aren't quite converged: between the two densest k-meshes that were used, the lowest, the middle and the highest plasma frequency differ by 0.01, 0.01 and 0.02 eV, and their root mean square by 6%.", "A plasma frequency under 0.2 eV may be mostly the k-mesh's noise.", "The remaining notes are on the crystal's structure and ground state.", "The ground state's bands, in r²SCAN+rVV10, touch or overlap only slightly, and that functional can close a real gap."]}, "run_times": {"this_property": ["r²SCAN+rVV10 single point with band energies (6 atoms, 240 k-points, bands at 77 k-points): 32 s on 4 vCPUs (AMD EPYC).", "r²SCAN+rVV10 single point with band energies, 14 runs (6 atoms, 240 k-points): from 12 s (bands at 320 k-points) to 70 s (bands at 2,446 k-points) on 16 vCPUs (AMD EPYC), summing to 8.1 min.", "BoltzTraP2, band interpolation and Boltzmann transport, 4 runs (6 atoms, 3 bands): from 2 s (77 irreducible k-points) to 6 s (1,178 irreducible k-points) on 4 vCPUs (Intel Xeon), summing to 13 s.", "BoltzTraP2, band interpolation and Boltzmann transport, 2 runs (6 atoms, 3 bands): 1.7 min (3,306 irreducible k-points) and 5.1 min (9,786 irreducible k-points) on 32 vCPUs (AMD EPYC).", "Together these used 5.9 vCPU-hours."]}}